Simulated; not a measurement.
{"formula": "C28H36N2", "space_group": "P-1", "property": "spin–orbit splittings at the band edges", "method": {"name": "r²SCAN with spin–orbit coupling", "program": "dft", "known_error": "In our tests on 11 semiconductors with no atom heavier than tellurium, r²SCAN's split-off energies were typically 5% under the measured ones (in Carrier and Wei, arXiv:cond-mat/0403409), while its gaps are usually too narrow, and its spin splittings have had only one test against measurement (Sakano et al., arXiv:1205.3005)."}, "notes": ["The bands, and so the gap, were made self-consistent with spin–orbit coupling, with no atom moved.", "The crystal has an inversion, which with time reversal keeps every level twofold, so no band's spins are split.", "Coordinates of k are in the reciprocal axes of the conventional cell.", "The remaining notes are on the crystal's structure and ground state.", "In a crystal of molecules, the gap in r²SCAN+rVV10 was typically 35 to 45% narrower than by G₀W₀ in our tests."], "values": {"r²SCAN_gap_without_the_coupling_eV": 4.46, "r²SCAN_gap_with_the_coupling_eV": 4.46, "valence_top_at": "zone-boundary point k = (0, 0, 0.5)", "conduction_bottom_at": "near k = (0.08, 0.08, 0.17)", "valence_spin_splitting_meV": 0, "valence_spin_splitting_coefficient_α_eV_Å": 0, "conduction_spin_splitting_meV": 0, "conduction_spin_splitting_coefficient_α_eV_Å": 0}, "structure": {"cell": {"a": 6.007, "b": 9.71, "c": 10.498, "alpha": 74.07, "beta": 78.51, "gamma": 78.48}, "sites": [["C", "2i", 0.0084, 0.1348, 0.326], ["C", "2i", 0.0484, 0.8149, 0.9057], ["C", "2i", 0.0543, 0.8221, 0.4413], ["C", "2i", 0.0693, 0.9242, 0.5263], ["C", "2i", 0.0537, 0.3335, 0.8131], ["C", "2i", 0.1226, 0.8655, 0.7693], ["C", "2i", 0.1586, 0.2401, 0.0475], ["C", "2i", 0.165, 0.6655, 0.4943], ["C", "2i", 0.2159, 0.189, 0.28], ["C", "2i", 0.248, 0.289, 0.8981], ["C", "2i", 0.2885, 0.241, 0.144], ["C", "2i", 0.3762, 0.4188, 0.8679], ["C", "2i", 0.4014, 0.6571, 0.511], ["C", "2i", 0.413, 0.1606, 0.8558], ["H", "2i", -0.0383, 0.244, 0.8226], ["H", "2i", 0.07, 0.576, 0.1599], ["H", "2i", 0.0702, 0.6169, 0.5913], ["H", "2i", 0.1249, 0.1808, 0.563], ["H", "2i", 0.1557, 0.8186, 0.976], ["H", "2i", 0.1357, 0.8634, 0.3388], ["H", "2i", 0.128, 0.367, 0.7077], ["H", "2i", 0.1636, 0.5983, 0.4264], ["H", "2i", 0.2497, 0.9392, 0.5135], ["H", "2i", 0.2627, 0.5119, 0.8971], ["H", "2i", 0.2853, 0.9067, 0.7367], ["H", "2i", 0.3207, 0.1944, 0.3511], ["H", "2i", 0.326, 0.0661, 0.8779], ["H", "2i", 0.4379, 0.4512, 0.7604], ["H", "2i", 0.4497, 0.2835, 0.1137], ["H", "2i", 0.4384, 0.8711, 0.0912], ["H", "2i", 0.5259, 0.3942, 0.9191], ["H", "2i", 0.4739, 0.1893, 0.748], ["N", "2i", 0.4102, 0.3459, 0.4777]], "relaxed_in": "r²SCAN+rVV10", "starting_structure": "a measured one from the Crystallography Open Database"}, "ground_state": {"method": "r²SCAN+rVV10", "program": "dft", "energy_above_hull_meV_per_atom": 117, "magnetic_order": "none"}, "notes_on_the_results": {"notes": ["Without the coupling, neither edge is a threefold level that lies clear of the other bands, so no split-off energy is given.", "The remaining notes are on the crystal's structure and ground state.", "Its volume ends 7% smaller than in the measured structure from which it began. The calculation leaves out thermal and zero-point expansion."]}, "run_times": {"this_property": ["r²SCAN single point, 2 runs (66 atoms): 10 s (24 k-points) and 15 s (72 k-points) on 16 vCPUs (AMD EPYC).", "r²SCAN single point with band energies, 2 runs (66 atoms, 24 k-points): 13 s (bands at 53 k-points) and 20 s (bands at 85 k-points) on 16 vCPUs (AMD EPYC).", "r²SCAN+SOC single point with band energies (66 atoms, 24 k-points, with a search for the band edges over many further k-points): 27 s on 16 vCPUs (Intel Xeon).", "Together these used 23 vCPU-minutes."]}}